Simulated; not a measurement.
{"formula": "FeWO4", "space_group": "Cmmm", "property": "orbital make-up of the electronic states", "method": {"name": "r²SCAN+U (U = 2.5 eV on Fe and 3 eV on W), with Löwdin's projections of the states", "program": "our DFT code", "known_error": "In our tests on eleven compounds of Cr to Ni, VASP's U, which acts on other orbitals than our DFT code's, gave the d states 1 to 9 points more of the valence edge, in one made the lowest empty state another band's, and moved the d states' centre up by up to 0.4 eV and the anion's p down by up to 0.6 in the five where those were compared, while another choice of orbitals often changes a share by 10 to 60% of itself."}, "notes": ["Our DFT code projects the states on free atoms' orbitals, made orthogonal by Löwdin's method, and our own script averages over energy, so counts and shares are approximate.", "A shell's centre is the mean energy of the middle 80% of its filled states, over all its element's atoms, and its marks are the means around their 10% and 90% points. Its count includes its share of the bonds, so a formally empty shell has one too.", "What a shell has below the lowest energy that is counted, as in the 2s bands of N, O and F, is left out, so its count can be short.", "Energies are from the valence-band top, and states are counted down to −12 eV. A shell may have gaps between its marks, so its centre is a mean and needn't be a level. Weight in a distant band can pull a mark far out, and the centre too.", "The U lowers the filled states of the shell that it acts on and raises the empty ones, so these figures depend on its size.", "The shares of the highest filled and the lowest empty state are means over any states that are degenerate with them. Those within 0.3 eV can differ, since a flatter band nearby can outweigh that state.", "The rest of the states lies in shells that aren't named, such as most elements' outer s, or in no orbital, as between the atoms. Most metals' empty p shells aren't projected on, so their neighbours' counts and shares take in part of that weight.", "These states are calculated without spin–orbit coupling, which would split W 5d.", "The remaining notes are on the crystal's structure and ground state.", "The gap in r²SCAN+U may be too narrow, but a U on Mo or W can also open a gap in a crystal that is really a metal.", "The magnetic orders were compared without spin–orbit coupling, which is strong on W, and can change which is lowest.", "r²SCAN+U can choose the wrong magnetic order, or give one to a crystal that really has none."], "caution": "The crystal's structure or ground state is in some doubt; see the notes after the results.", "values": {"filled_shells": {"Fe 3d": {"electrons_per_atom": 5.6, "centre_eV": -7.06, "lower_mark_eV": -8.3, "upper_mark_eV": -3.2}, "W 5d": {"electrons_per_atom": 3.2, "centre_eV": -4.75, "lower_mark_eV": -7.6, "upper_mark_eV": -0.6}, "O 2p": {"electrons_per_atom": 5.0, "centre_eV": -4.22, "lower_mark_eV": -7.1, "upper_mark_eV": -2.1}}, "shares_within_0.3_eV_of_the_valence_band_top_percent": {"W 5d": 58, "O 2p": 36, "Fe 3d": 3, "the rest": 3}, "shares_within_0.3_eV_of_the_conduction_band_bottom_percent": {"Fe 3d": 84, "W 5d": 9, "O 2p": 5, "the rest": 2}, "shares_of_the_highest_filled_state_percent": {"W 5d": 56, "O 2p": 40, "Fe 3d": 1, "the rest": 3}, "shares_of_the_lowest_empty_state_percent": {"Fe 3d": 94, "W 5d": 2, "O 2p": 1, "the rest": 3}}, "structure": {"cell": {"a": 6.437, "b": 6.542, "c": 3.121}, "sites": [["Fe", "2a", 0, 0, 0], ["W", "2c", 0.5, 0, 0.5], ["O", "4h", 0.2042, 0, 0.5], ["O", "4i", 0, 0.3063, 0]], "relaxed_in": "r²SCAN+U (U = 2.5 eV on Fe and 3 eV on W)", "starting_structure": "a calculated one from the Alexandria database"}, "ground_state": {"method": "r²SCAN+U", "program": "our DFT code", "energy_above_hull_meV_per_atom": 79, "magnetic_order": "antiferromagnetic"}, "notes_on_the_results": {"notes": ["The remaining notes are on the crystal's structure and ground state.", "The crystal lies 79 meV per atom above another structure of this formula, a measured one (COD 9008124) in space group P2/c.", "The electrons with a U may settle in several states, and this is the lowest that a search found in this cell.", "A U works against bonds between atoms of Mo or W, and favours moments in their place. In this crystal, atoms of Mo or W have moments, and their polyhedra share edges or faces. Not all such neighbours really bond. But if these do, their moments, their couplings and the gap may be false, and a form with shorter bonds may be more stable. An oxide may also seem much more stable than it is: of 36 with such moments, the U lowered the energy above the hull in 28, and by over 100 meV per atom in 11."]}, "run_times": {"this_property": ["Our DFT code, r²SCAN+U single point with density of states (12 atoms, 225 k-points, 1,458-point k-mesh for the density of states, spin-polarised): 30 s on 16 vCPUs (AMD EPYC)."]}}